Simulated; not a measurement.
{"formula": "B6As", "space_group": "R-3m", "property": "band gap", "method": {"name": "HSE06, without phonons or spin–orbit coupling, but for the values that name the coupling", "program": "dft", "known_error": "In our tests on 150 semiconductors to which it gave 1 to 4 eV, HSE06 missed the measured gap by 0.3 eV on average, and was up to about 1 eV too narrow in ionic ones."}, "notes": ["Coordinates of k are in the reciprocal axes of the conventional cell."], "values": {"band_gap_eV": 3.4, "gap_type": "indirect", "valence_top_at": "zone-boundary point k = (0, 0, 1.5)", "conduction_bottom_at": "zone-boundary point k = (0.5, 0, 0.5)", "least_direct_gap_eV": 3.55, "least_direct_gap_at": "zone-boundary point k = (0, 0, 1.5)", "band_gap_with_spin_orbit_eV": 3.4}, "measured": ["The measured band gap is 3.47 eV, an indirect gap, extrapolated to 0 K, by photoluminescence, on bulk crystals, taken here to be of the form with space group R-3m (Klein et al., Journal of Applied Physics, 2012).", "A measured gap includes the effects of vibrations and of spin–orbit coupling, which usually narrow it, and an optical one is lower again by the exciton's binding. Where the gap is indirect, a value that isn't said to be direct or indirect may be the lowest direct gap.", "Measured: band gap 3.47 eV.", "Measured on B6As (R-3m): smallest direct gap 3.46 eV (film, room-temperature spectroscopic ellipsometry)."], "structure": {"cell": {"a": 6.132, "c": 11.897}, "sites": [["B", "18h", 0.1033, 0.8967, 0.3816], ["B", "18h", 0.1503, 0.8497, 0.5279], ["As", "6c", 0, 0, 0.1004]], "relaxed_in": "r²SCAN", "starting_structure": "a calculated one from the Materials Project"}, "ground_state": {"method": "r²SCAN", "program": "dft", "energy_above_hull_meV_per_atom": 0, "band_gap_eV": 2.88, "magnetic_order": "none"}, "notes_on_the_results": {"notes": ["Spin–orbit coupling doesn't change the gap in r²SCAN on this structure, and so is taken not to change HSE06's."]}, "run_times": {"this_property": ["HSE06 single point with band energies (14 atoms, 80 k-points, bands at 5 k-points): 26 s on 16 vCPUs (AMD EPYC).", "r²SCAN+SOC single point with band energies (14 atoms, 80 k-points, with a search for the band edges): 19 s on 16 vCPUs (AMD EPYC).", "Together these used 12 vCPU-minutes.", "Of these, the runs added for a study of the band edges with spin–orbit coupling used 5.1 vCPU-minutes."]}}